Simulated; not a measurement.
{"formula": "ScRuGe", "space_group": "Pnma", "property": "Bader charges", "method": {"name": "r²SCAN, with Bader's analysis of the density", "program": "our DFT code", "known_error": "In our tests on over 100 crystals, our DFT code's and VASP's mean charges of an element differed by 0.01 e in the median, and by about 0.3 e at most, in perchlorates, where our DFT code's match a calculation with all the electrons."}, "notes": ["A Bader charge is not an oxidation state: in a salt it's usually smaller, and in an alloy it also counts how the atoms share the space.", "Our own script averages the atoms' charges, and gives any maximum of the density on a bond between two like atoms of a non-metal or metalloid to those atoms.", "Electrons between the atoms, as in an electride, count as an atom's unless the density has a maximum there."], "structure": {"cell": {"a": 6.686, "b": 4.243, "c": 7.081}, "sites": [["Sc", "4c", 0.0072, 0.25, 0.1923], ["Ru", "4c", 0.3433, 0.25, 0.9424], ["Ge", "4c", 0.2123, 0.25, 0.6118]], "relaxed_in": "r²SCAN", "starting_structure": "a calculated one from the Alexandria database"}, "values": {"mean_charges_e": {"Sc": 1.58, "Ru": -1.07, "Ge": -0.51}, "mean_basin_volumes_Å3": {"Sc": 11.1, "Ru": 21.0, "Ge": 18.2}}, "ground_state": {"method": "r²SCAN", "program": "our DFT code", "energy_above_hull_meV_per_atom": 77, "magnetic_order": "none"}, "notes_on_the_results": {"notes": ["The remaining notes are on the crystal's structure and ground state.", "The crystal lies 77 meV per atom above another structure of this formula, one from the Materials Project in space group P-62m."]}, "run_times": {"this_property": ["Our DFT code, r²SCAN single point with Bader charges (12 atoms, 450 k-points): 30 s on 16 vCPUs (Intel Xeon)."]}}